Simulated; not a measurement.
{"formula": "Ba2RuIrO6", "space_group": "R-3m", "property": "orbital make-up of the electronic states", "method": {"name": "r²SCAN, with Löwdin's projections of the states", "program": "our DFT code", "known_error": "In our tests on 61 crystals, our DFT code and VASP agreed within 0.05 eV on a centre and 1 point on a share nine times in ten, but another choice of orbitals often changes a share by 10 to 60% of itself, and typically moves a centre by 0.1 eV, or by 0.3 for an early metal's d and 0.7 for a metal's p."}, "notes": ["Our DFT code projects the states on free atoms' orbitals, made orthogonal by Löwdin's method, and our own script averages over energy, so counts and shares are approximate.", "A shell's centre is the mean energy of the middle 80% of its filled states, over all its element's atoms, and its marks are the means around their 10% and 90% points. Its count includes its share of the bonds, so a formally empty shell has one too.", "What a shell has below the lowest energy that is counted, as in the 2s bands of N, O and F, is left out, so its count can be short.", "Energies are from the valence-band top, and states are counted down to −12 eV, or −17 for Ba 5p. A shell may have gaps between its marks, so its centre is a mean and needn't be a level. Weight in a distant band can pull a mark far out, and the centre too.", "The shares of the highest filled and the lowest empty state are means over any states that are degenerate with them. Those within 0.3 eV can differ, since a flatter band nearby can outweigh that state.", "The rest of the states lies in shells that aren't named, such as most elements' outer s, or in no orbital, as between the atoms. Most metals' empty p shells aren't projected on, so their neighbours' counts and shares take in part of that weight.", "The empty d shell of Ba is projected on for the shares, and not for the counts.", "The d shell of Ba is wide enough to take in part of the neighbours' states, so its weight in the filled states can be too high.", "These states are calculated without spin–orbit coupling, which would split Ba 5p and Ir 5d.", "The remaining notes are on the crystal's structure and ground state.", "The magnetic orders were compared without spin–orbit coupling, which is strong on Ru, and can change which is lowest.", "r²SCAN can choose the wrong magnetic order, or give one to a crystal that really has none."], "caution": "The crystal's structure or ground state is in some doubt; see the notes after the results.", "values": {"filled_shells": {"Ba 5p": {"electrons_per_atom": 5.9, "centre_eV": -12.28, "lower_mark_eV": -12.6, "upper_mark_eV": -11.0}, "Ru 4d": {"electrons_per_atom": 5.8, "centre_eV": -4.34, "lower_mark_eV": -7.3, "upper_mark_eV": -0.7}, "Ir 5d": {"electrons_per_atom": 6.8, "centre_eV": -3.53, "lower_mark_eV": -7.1, "upper_mark_eV": -0.3}, "O 2p": {"electrons_per_atom": 5.0, "centre_eV": -4.14, "lower_mark_eV": -6.8, "upper_mark_eV": -1.5}}, "shares_within_0.3_eV_of_the_valence_band_top_percent": {"Ir 5d": 46, "O 2p": 40, "Ru 4d": 10, "Ba 5d": 2, "the rest": 2}, "shares_within_0.3_eV_of_the_conduction_band_bottom_percent": {"Ru 4d": 48, "O 2p": 33, "Ir 5d": 13, "Ba 5d": 3, "the rest": 2}, "shares_of_the_highest_filled_state_percent": {"Ir 5d": 42, "O 2p": 33, "Ru 4d": 22, "the rest": 3}, "shares_of_the_lowest_empty_state_percent": {"Ru 4d": 55, "O 2p": 29, "Ir 5d": 8, "Ba 5d": 5, "the rest": 2}}, "structure": {"cell": {"a": 5.745, "c": 28.888}, "sites": [["Ba", "6c", 0, 0, 0.1252], ["Ba", "6c", 0, 0, 0.2887], ["Ru", "6c", 0, 0, 0.4097], ["Ir", "3a", 0, 0, 0], ["Ir", "3b", 0, 0, 0.5], ["O", "18h", 0.1544, 0.8456, 0.4539], ["O", "18h", 0.1648, 0.8352, 0.0401]], "relaxed_in": "r²SCAN", "starting_structure": "a calculated one from the Alexandria database"}, "ground_state": {"method": "r²SCAN", "program": "our DFT code", "energy_above_hull_meV_per_atom": 7, "magnetic_order": "antiferromagnetic", "kind_of_order_is_decided_in_this_method": false}, "notes_on_the_results": {"notes": ["The highest energy at which Ba 5p holds most of the states is −11.89 eV, and the next band begins 4.15 eV above that.", "The remaining notes are on the crystal's structure and ground state.", "The magnetic order is undecided, since a last start reached a state below the one that is given, and no other orders were tried there.", "Relaxed from bonds that are long and short in turn from ion to ion, which the starting structure's symmetry forbids, the crystal reaches a state with opposed spins that lies 23 meV per Ru below the state that is given, with a gap of about 0.6 eV. That shifts atoms by up to 0.30 Å, and the gain includes any tilts or other moves that come with it. So it would distort, and the values are the undistorted crystal's.", "Without a U, the gap in r²SCAN of a compound with moments on an open d shell can be several times too narrow."]}, "run_times": {"this_property": ["Our DFT code, r²SCAN single point with density of states, 2 runs (20 atoms, 6×6×6 k-mesh, 12×12×12 k-mesh for the density of states, spin-polarised): 3.3 min each on 16 vCPUs (AMD EPYC).", "Of these, the runs added for the analysis of the shells (methods run: r²SCAN) used 53 vCPU-minutes.", "Of these, the runs added for the analysis of the band edges (methods run: r²SCAN) used 53 vCPU-minutes.", "A calculation may also rest on runs that weren't added for it."]}}